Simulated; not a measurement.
{"material": "amorphous Sn₄₉Zn₂₆In₂₅ oxide", "nominal_atomic_percent": {"In": 9.56, "O": 61.76, "Sn": 18.74, "Zn": 9.94}, "how_its_cells_were_made": "The learned potential PET-MAD-S 1.6 cooled 6 melts of about 101 atoms (starting temperature 3400 to 3900 K) at 75 to 230 K/ps, with its pressure corrected to DFT's, to 45% of their starting temperature, and then to 300 K in a few ps. VASP, in r²SCAN+rVV10 without spin, then relaxed each glass's atoms and volume at 0 K. Springs kept the hot anions from pairing. So fast a quench leaves more disorder than a real glass has, and the composition may really crystallise or unmix.", "cells": 6, "density": {"method": "The volume that VASP's r²SCAN+rVV10 gave after the learned potential's quench.", "known_error": "It was 4% from the measured density (root mean square) in 45 oxide glasses and dense films.", "g_per_cm3": 6.44}, "thermal_conductivity": {"method": "Calculated by the harmonic theory of Allen and Feldman, in r²SCAN+rVV10 without spin, by our plane-wave PAW DFT code. That relaxed each cell's atoms again at its volume, to 0.003 eV/Å, and found its force constants by perturbation theory, at 500 eV and Γ. They were interpolated to 4×4×4 wavevectors, with the long-ranged forces of the Born charges. A mode's diffusivity sums its couplings to the others by the heat flux, and we gave that sum's delta function a Gaussian's standard deviation of 0.98 to 1.1 meV, which is four spacings of the lower half of the modes. The modes have Bose–Einstein statistics, and the structure is frozen at every temperature. Anharmonicity, the long free paths of sound waves, any electrons' heat and a film's interfaces are left out.", "known_error": "It usually reads low, and it failed its check on films. For about 55 bulk oxide glasses at room temperature, it gave a median 0.8 of the measured value, and 0.65 to 1.1 for eight in ten. About a quarter of those were measured as diffusivities, which we multiplied by our own heat capacities. For 19 oxide and nitride films the median was 0.8 too, but that range was 0.5 to 1.6, and it predicted the changes between one laboratory's films no better than assuming none. In–Zn and In–Ga–Zn oxides read 0.45 to 0.75, and no oxide of Hf or Zr could be checked. Other temperatures are nearly unchecked, and the cold values can be much lower still, as Si₃N₄'s was at 100 K.", "numerical_tests": "In tests on three to fourteen oxide cells each, other k-points, a higher cutoff or HSE06 moved the value at 300 K by under 2%. Twice the atoms moved Al₂O₃'s by 2%, and SiO₂'s by −1 ± 8%. VASP's force constants, with our own sum, agreed within 3% in two cells.", "at_300_k_w_per_m_k": 0.787, "its_standard_error_over_the_cells": 0.008, "by_cell_at_300_k_w_per_m_k": {"1": 0.815, "2": 0.792, "3": 0.782, "4": 0.796, "5": 0.783, "6": 0.753}, "thermal_diffusivity_at_300_k_mm2_per_s": 0.314, "by_temperature_w_per_m_k": {"100 K": 0.444, "150 K": 0.582, "200 K": 0.676, "250 K": 0.741, "300 K": 0.787, "400 K": 0.842, "500 K": 0.872, "600 K": 0.89}}, "minimum_thermal_conductivity": {"method": "Cahill and Pohl's formula, for comparison, with the speeds of sound from Voigt's averages of VASP's r²SCAN+rVV10 elastic constants. For those a learned potential proposed how the ions follow a strain.", "known_error": "For about 75 oxides and nitrides, the value at 300 K was a median 1.0 times the measured one, and 0.7 to 1.6 for eight in ten. Such cells' Young's moduli average about a fifth under the measured ones, so the speeds are probably a tenth low.", "longitudinal_and_transverse_speeds_km_per_s": [5.06, 2.6], "at_300_k_w_per_m_k": 0.93, "at_high_temperature_w_per_m_k": 1.0}, "thermodynamics": {"method": "Our harmonic sums over the same r²SCAN+rVV10 modes of our DFT code, at constant volume.", "known_error": "They weren't checked against measurements. They leave out anharmonicity, expansion, the glass transition and the configurational entropy.", "heat_capacity_j_per_g_k": {"100 K": 0.173, "150 K": 0.251, "200 K": 0.312, "250 K": 0.357, "300 K": 0.389, "400 K": 0.43, "500 K": 0.453, "600 K": 0.467}, "vibrational_entropy_at_300_k_j_per_k_and_mole_of_atoms": 21.3, "zero_point_energy_mev_per_atom": 64.3}, "vibrations": {"method": "Our sums over the same harmonic r²SCAN+rVV10 modes and Allen–Feldman diffusivities of our DFT code, with the cells pooled. A participation ratio is 1 where all atoms share a mode's energy equally.", "known_error": "They weren't checked against measurements. In four cells of various glasses, VASP's wavenumbers agreed within about 5 cm⁻¹ (root mean square). So small a cell describes the lowest band poorly, and overstates a localised mode's participation ratio.", "columns": ["per cent of the modes", "their mean diffusivity in mm²/s", "per cent of the conductivity at 300 K", "their mean participation ratio at Γ", "per cent of the infrared intensity at Γ, by the Born charges of every cell"], "by_wavenumber_per_cm": {"0 to 50": [1.7, 0.887, 6.1, 0.16, 0.2], "50 to 100": [8.9, 0.472, 17.0, 0.28, 1.1], "100 to 150": [11.7, 0.411, 19.3, 0.32, 2.3], "150 to 200": [9.8, 0.388, 14.8, 0.37, 4.6], "200 to 250": [9.1, 0.303, 10.3, 0.39, 5.6], "250 to 300": [7.7, 0.226, 6.2, 0.36, 8.5], "300 to 350": [6.0, 0.191, 3.8, 0.29, 9.8], "350 to 400": [5.6, 0.192, 3.4, 0.23, 9.2], "400 to 450": [6.0, 0.224, 4.0, 0.23, 14.2], "450 to 500": [6.5, 0.25, 4.4, 0.25, 13.6], "500 to 550": [6.2, 0.23, 3.6, 0.25, 10.5], "550 to 600": [5.9, 0.229, 3.0, 0.23, 7.0], "600 to 650": [5.5, 0.197, 2.2, 0.19, 5.3], "650 to 700": [4.3, 0.157, 1.3, 0.15, 3.9], "700 to 750": [3.2, 0.086, 0.5, 0.08, 2.7], "750 to 800": [1.6, 0.03, 0.1, 0.04, 1.1], "800 to 850": [0.3, 0.009, 0.0, 0.02, 0.4]}}, "dielectric_response": {"method": "Perturbation theory in r²SCAN+rVV10 by our DFT code, on a shifted 2×2×2 mesh, with the ions' part from the harmonic modes at Γ. One soft mode can dominate that part in a cell, so these are medians over every cell.", "known_error": "These weren't themselves checked against measurements. In 356 oxide cells both constants were a median 2% above those of a method in VASP, whose static constant erred by about 25% against measured oxides. That one was 1.6 to 1.8 times too high for five of nine films with much La or Zr, and only 0.4 to 0.6 of the four highest measured constants, those of Nb₂O₅, SrTa₂O₆, LaLuO₃ and a bismuth borate.", "electronic_dielectric_constant": 4.31, "static_dielectric_constant": 15.1, "mean_born_charges_e": {"In": 3.32, "O": -2.08, "Sn": 4.01, "Zn": 2.19}}, "notes_on_the_results": {"remarks": ["1 of the 6 melts showed Bragg peaks at first, and ended amorphous only when cooled again, faster."]}, "run_times": ["r²SCAN+rVV10 relaxation, perturbation theory with a field and Allen–Feldman sums in our DFT code, 6 runs (97 to 102 atoms): 598 to 782 s each on 16 vCPUs (AMD EPYC)."]}